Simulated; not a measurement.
{"formula": "SrAg2AuIn", "space_group": "Imm2", "property": "Bader charges", "method": {"name": "r²SCAN, with Bader's analysis of the density", "program": "our DFT code", "known_error": "In our tests on over 100 crystals, our DFT code's and VASP's mean charges of an element differed by 0.01 e in the median, and by about 0.3 e at most, in perchlorates, where our DFT code's match a calculation with all the electrons."}, "notes": ["Sites are numbered by element in the order of the structure's list, and are given only where an element's atoms differ by 0.05 e or more.", "A Bader charge is not an oxidation state: in a salt it's usually smaller, and in an alloy it also counts how the atoms share the space.", "Our own script averages the atoms' charges, and gives any maximum of the density on a bond between two like atoms of a non-metal or metalloid to those atoms.", "Electrons between the atoms, as in an electride, count as an atom's unless the density has a maximum there.", "The values leave out spin–orbit coupling."], "structure": {"cell": {"a": 4.251, "b": 4.406, "c": 12.758}, "sites": [["Sr", "2a", 0, 0, 0], ["Ag", "2a", 0, 0, 0.3845], ["Ag", "2b", 0, 0.5, 0.7406], ["Au", "2a", 0, 0, 0.598], ["In", "2b", 0, 0.5, 0.245]], "relaxed_in": "r²SCAN", "starting_structure": "a calculated one from the Alexandria database"}, "values": {"mean_charges_e": {"Sr": 1.44, "Ag": -0.37, "Au": -1.02, "In": 0.32}, "charges_of_unlike_sites_e": {"Ag1": -0.52, "Ag2": -0.22}, "mean_basin_volumes_Å3": {"Sr": 20.0, "Ag": 23.8, "Au": 28.8, "In": 23.1}}, "ground_state": {"method": "r²SCAN", "program": "our DFT code", "energy_above_hull_meV_per_atom": 48, "magnetic_order": "none"}, "run_times": {"this_property": ["Our DFT code, r²SCAN single point with Bader charges (5 atoms, 768 k-points): 37 s on 4 vCPUs (AMD EPYC)."]}}